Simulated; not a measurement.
{"formula": "Cs6HF5", "space_group": "C2/m", "property": "spin–orbit splittings at the band edges", "method": {"name": "r²SCAN with spin–orbit coupling", "program": "dft", "known_error": "In our tests on 11 semiconductors with no atom heavier than tellurium, r²SCAN's split-off energies were typically 5% under the measured ones (in Carrier and Wei, arXiv:cond-mat/0403409), while its gaps are usually too narrow, and its spin splittings have had only one test against measurement (Sakano et al., arXiv:1205.3005)."}, "notes": ["The bands, and so the gap, were made self-consistent with spin–orbit coupling, with no atom moved.", "The crystal has an inversion, which with time reversal keeps every level twofold, so no band's spins are split.", "Coordinates of k are in the reciprocal axes of the conventional cell.", "The remaining notes are on the crystal's structure and ground state.", "The gap in r²SCAN+rVV10 is typically 20 to 30% too narrow, by our tests."], "values": {"r²SCAN_gap_without_the_coupling_eV": 3.82, "r²SCAN_gap_with_the_coupling_eV": 3.82, "valence_top_at": "near k = (0.54, 0.13, 0.04)", "conduction_bottom_at": "zone-boundary point k = (0, 1, 0)", "valence_spin_splitting_meV": 0, "valence_spin_splitting_coefficient_α_eV_Å": 0, "conduction_spin_splitting_meV": 0, "conduction_spin_splitting_coefficient_α_eV_Å": 0}, "structure": {"cell": {"a": 7.337, "b": 12.713, "c": 7.336, "beta": 109.48}, "sites": [["Cs", "4i", 0.2555, 0, 0.7454], ["Cs", "8j", 0.2451, 0.3298, 0.7469], ["H", "2a", 0, 0, 0], ["F", "2d", 0, 0.5, 0.5], ["F", "4g", 0, 0.3327, 0], ["F", "4h", 0, 0.1645, 0.5]], "relaxed_in": "r²SCAN+rVV10", "starting_structure": "a calculated one from the Alexandria database"}, "ground_state": {"method": "r²SCAN+rVV10", "program": "dft", "energy_above_hull_meV_per_atom": 4, "magnetic_order": "none"}, "notes_on_the_results": {"notes": ["Without the coupling, neither edge is a threefold level that lies clear of the other bands, so no split-off energy is given."]}, "run_times": {"this_property": ["r²SCAN single point, 2 runs (12 atoms): 9 s (3×3×3 k-mesh) and 24 s (5×5×5 k-mesh) on 4 vCPUs (Intel Xeon).", "r²SCAN single point with band energies, 2 runs (12 atoms, 3×3×3 k-mesh): 7 s (bands at 80 k-points) and 14 s (bands at 63 k-points) on 16 vCPUs.", "r²SCAN+SOC single point with band energies (12 atoms, 3×3×3 k-mesh, with a search for the band edges over many further k-points): 13 s on 16 vCPUs (Intel Xeon).", "Together these used 11 vCPU-minutes."]}}